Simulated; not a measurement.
{"series": "Al(C2H5)(hfac)* (hfac is hexafluoroacetylacetonate, C5HO2F6), on the clean faces of conductors", "what_changes": "the face", "about": "These values are gathered from the members' own records, and the series may have further members that aren't given here. A pair of members is compared in the methods that have both. The methods disagree on it if two put it in opposite orders, each by more than any stated margin, and it's otherwise too close to tell if one is within that margin. Signs are counted likewise. A percentage is null where the mean size is within the margin. Agreement between methods doesn't show that they're right.", "quantities": [{"quantity": "the energy of Al(solid) + 7 CH4(g) + 2 H2O(g) + 6 HF(g) → Al(C2H5)(hfac)* + 16 H2(g), in eV", "methods_and_checks": ["Plane-wave PAW DFT. rev-vdW-DF2 made the structures and vibrations, from starts that learned potentials proposed, and r²SCAN+rVV10, optB88-vdW and RPBE are single points on those structures. optB88-vdW is close kin to rev-vdW-DF2, so their agreement shows little, and RPBE has no dispersion, so it binds large fragments too weakly. A star marks what is adsorbed. Each fragment is alone in its cell on a clean face, where a film that grows is crowded and rough. Energies are electronic, with no zero-point energy unless they say so. Against 9 binding energies of H, O and small molecules on Ru, Rh and Ir, derived from measurements, the mean absolute error was 0.33 eV (29% of the mean size) in rev-vdW-DF2, 0.49 (43%) in r²SCAN+rVV10, 0.33 (29%) in optB88-vdW and 0.29 (25%) in RPBE. In rev-vdW-DF2, all of them were too strong. RPBE's error is mostly that of NH₃ and two alkanes, which it binds too weakly or not at all. In rev-vdW-DF2, 7 differences between them of over 0.2 eV (0.61 on average) were 25% off, and 100% had the right sign. So rev-vdW-DF2 missed our pass mark (0.2 eV and 25%, with differences under 50% off and 85% right in sign). Trends between faces are barely tested. No measured case had a halogen, a precursor or a large ligand, or was on Mo or a compound. In all 26 whole reactions that were checked against tabulated enthalpies (of metal halides, carbonyls and RuO₄), all four methods put the way from the gaseous precursor to the film too far uphill, by a mean 1.6 to 1.9 eV a molecule (47% to 57% of the mean size). Their spread doesn't show this error, and how it's shared among the steps is unknown."], "members": [{"member": "η₂-CuAl(001)", "rev-vdW-DF2": 6.51, "r²SCAN+rVV10": 7.15, "optB88-vdW": 5.79, "RPBE": 10.27}, {"member": "θ-CuAl₂(001)", "rev-vdW-DF2": 6.98, "r²SCAN+rVV10": 7.69, "optB88-vdW": 6.29, "RPBE": 10.53}, {"member": "θ-CuAl₂(101)", "rev-vdW-DF2": 7.51, "r²SCAN+rVV10": 8.17, "optB88-vdW": 6.83, "RPBE": 11.17}], "agreement": {"margin": 0.05, "all methods but RPBE": {"on_each_member's_sign": {"agree": 3, "disagree": 0}, "on_each_pair's_order": {"agree": 3, "disagree": 0}}, "all methods": {"on_each_member's_sign": {"agree": 3, "disagree": 0}, "on_each_pair's_order": {"agree": 3, "disagree": 0}}, "r²SCAN+rVV10 against rev-vdW-DF2": {"on_each_member's_sign": {"agree": 3, "disagree": 0}, "on_each_pair's_order": {"agree": 3, "disagree": 0}, "mean_difference": 0.67, "mean_absolute_difference_as_percent_of_the_mean_size": 9.6, "mean_absolute_difference_in_changes_between_members_as_percent_of_their_mean_size": 7.0}, "optB88-vdW against rev-vdW-DF2": {"on_each_member's_sign": {"agree": 3, "disagree": 0}, "on_each_pair's_order": {"agree": 3, "disagree": 0}, "mean_difference": -0.697, "mean_absolute_difference_as_percent_of_the_mean_size": 10.0, "mean_absolute_difference_in_changes_between_members_as_percent_of_their_mean_size": 4.0}, "RPBE against rev-vdW-DF2": {"on_each_member's_sign": {"agree": 3, "disagree": 0}, "on_each_pair's_order": {"agree": 3, "disagree": 0}, "mean_difference": 3.66, "mean_absolute_difference_as_percent_of_the_mean_size": 52.2, "mean_absolute_difference_in_changes_between_members_as_percent_of_their_mean_size": 21.0}}}]}